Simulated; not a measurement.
{"material": "amorphous SiO₂/largely crystalline HfO₂ with an oxide layer of 75% Nb and 25% Al", "family": "dipole layers between amorphous silica and largely crystalline hafnia", "design": {"dopant": "Nb", "codopant": "Al", "share": 25}, "added_cations_1e14_per_cm2": {"Al": 1.81, "Nb": 5.44}, "method": "Learned potentials made this structure. NEP89 quenched the two films, and PET-MAD relaxed them, and then, with every mass set to 25 u, melted the middle of the stack at 5000 K, held it at 3200 K for 4.5 ps, cooled it to 1400 K in 9 ps and then to 100 K, and relaxed it. r²SCAN at 500 eV (PAW, Γ point, dipole correction) then relaxed it for up to 12 steps, towards 0.12 eV/Å. Atoms tagged 0 stayed where the potentials put them, and those tagged 2 moved as one body. The undoped stacks' and crystalline oxides' values were calculated beforehand in the DFT code, with the same PAW files. A threshold shift is the vacuum step of a blank, which is the same stack with a layer of HfO₂, less this stack's.", "check_against_measurements": "This method missed its check: for six elements, differences between mean shifts were 0.32 V off, where 0.25 was allowed and predicting no change gives 0.44. That supports a large change's direction, and not its size. The other quantities are unchecked. Measured with Al alone, in other stacks: +40 mV for each 10¹⁴/cm² (Suarez-Segovia et al., IEEE Electron Device Letters), and +0.12 V for 0.56 nm of its oxide (Zheng et al., IEEE Transactions on Electron Devices, 2022). No measured shift was compared for Nb.", "limits": "There is no silicon channel, gate metal or fixed charge, and the layer was put at the interface by hand. The potentials have no explicit long-range electrostatics. PET-MAD's energies favour large dipoles more than r²SCAN's do, so it probably exaggerates differences between layers. The slab's free faces can set its gap. The melt's height is fixed by an assumed volume for each oxide, which the added thickness mostly repeats.", "note": "This is one small glass. Its step scatters from glass to glass by 0.6 to 1.2 V, depending on the layer, so only the mean of many is a prediction. A state's shares are as the DFT code divides it among the atoms, and another division would give other shares.", "zero_of_the_shifts": "The blank only adds HfO₂ to HfO₂, which should shift nothing, yet its vacuum step lies 0.26 ± 0.05 V from that of the stack with no layer, for an unknown cause. So the zero of these shifts is unsure by about that much, and those from the blank were mostly more negative than the measured ones. This layer's mean shift is negative from the blank and positive from the stack with no layer, so the calculation doesn't show which way it moves a threshold.", "threshold_shift_of_all_cells_V": {"mean": -0.023, "standard_error": 0.067, "cells": 127, "mean_from_the_stack_with_no_layer": 0.238}, "r2SCAN": {"vacuum_step_hafnia_less_silica_eV": -1.473, "slab_gap_eV": 3.67, "highest_filled_state_shares": {"O": 0.95, "Si": 0.0, "Hf": 0.02, "Nb": 0.03, "Al": 0.01}, "lowest_empty_state_shares": {"O": 0.31, "Si": 0.0, "Hf": 0.06, "Nb": 0.62, "Al": 0.0}, "threshold_shift_V": 0.677, "largest_force_left_eV_per_angstrom": 0.083, "dopants": {"Al": {"effective_coordination_number": 4.37, "oxygen_bond_angstrom": 1.806, "share_of_its_oxygens_on_Si": 0.0, "share_of_its_oxygens_on_Hf": 0.56}, "Nb": {"effective_coordination_number": 4.38, "oxygen_bond_angstrom": 1.91, "share_of_its_oxygens_on_Si": 0.0, "share_of_its_oxygens_on_Hf": 0.62}}, "Si_O_Si_bridges": 48, "oxygens_on_one_Si": 0, "O_O_bonds": 0}, "structure_from_the_learned_potentials": {"cell_angstrom": [10.5, 10.5, 30.0], "elements": "O Si O O Si O O O Si O O O Si Si O O Si O O Si Si Si O O O O O O O Si Si O O Si O Si Si O Si O O O O O O O Si O O Si O Si O Si O Si O O O Si O O O Si O O Si Si O O O O O O Hf O O Hf O Hf O Hf O O Hf O O O O O O Hf O O Hf Hf O O Hf O Hf O O O O O O Hf Hf Hf O Hf O Hf Hf O Hf O O O O Hf O O O Hf Hf O O Hf O O O Hf O O Hf O O O Hf O O O Nb O Al O O O O Al O O O Nb Nb O O Nb O O Nb O O O Nb O O O", "tags": "11101001111001111000000001101101110011010000100011111010011010010000101122212222121121212211212111112211211111222112112211221221122212111222122111111111111111111111111111", "positions_angstrom": [[0.415, 8.436, 12.66], [9.719, 9.478, 12.277], [5.978, 6.19, 9.362], [5.727, 4.44, 7.588], [4.09, 8.208, 11.927], [9.86, 3.636, 6.188], [4.069, 10.345, 7.926], [7.539, 7.886, 10.694], [0.724, 1.599, 12.136], [6.861, 3.889, 9.959], [5.588, 8.101, 12.585], [3.89, 1.062, 5.584], [5.192, 7.603, 6.372], [6.167, 1.186, 11.124], [1.001, 4.656, 10.239], [3.244, 5.72, 9.361], [1.644, 5.968, 9.498], [2.062, 2.992, 5.936], [9.553, 6.292, 6.346], [6.739, 4.906, 8.745], [4.602, 10.347, 6.381], [10.162, 10.208, 6.814], [0.714, 2.523, 8.124], [4.682, 3.587, 5.5], [3.867, 2.398, 7.842], [8.284, 9.002, 12.935], [1.808, 10.486, 18.984], [0.279, 1.008, 6.016], [8.924, 2.312, 9.429], [8.511, 8.658, 9.645], [3.622, 2.554, 6.223], [1.335, 7.232, 10.483], [2.285, 1.391, 12.603], [6.972, 8.717, 11.975], [6.201, 0.14, 6.549], [4.479, 6.776, 9.216], [1.307, 7.204, 12.111], [0.612, 1.461, 10.535], [4.22, 1.172, 8.868], [3.181, 0.993, 10.099], [7.399, 4.626, 5.612], [4.439, 8.884, 5.674], [8.222, 4.952, 8.059], [5.248, 6.187, 5.577], [5.689, 1.345, 9.56], [1.017, 6.368, 8.053], [5.783, 4.693, 5.995], [9.318, 7.638, 8.681], [0.575, 5.796, 12.531], [0.178, 4.482, 11.652], [3.548, 9.716, 12.06], [3.468, 0.765, 11.682], [10.238, 0.463, 12.751], [8.778, 4.847, 6.512], [4.849, 1.536, 12.012], [7.301, 9.563, 7.051], [8.658, 9.953, 6.273], [0.493, 3.15, 12.542], [2.886, 7.298, 12.575], [10.303, 7.266, 7.437], [7.441, 2.084, 11.569], [10.142, 0.188, 8.368], [4.367, 7.405, 7.742], [8.147, 3.162, 10.575], [7.586, 9.566, 8.654], [0.325, 8.695, 6.783], [10.347, 1.604, 9.135], [0.586, 2.57, 6.508], [9.125, 4.247, 11.253], [6.732, 8.081, 6.649], [9.495, 9.498, 10.654], [4.272, 7.896, 10.352], [8.752, 9.411, 22.486], [5.252, 6.688, 22.685], [1.753, 8.163, 24.071], [6.871, 6.45, 17.153], [3.494, 1.767, 24.495], [10.499, 0.326, 22.965], [5.245, 4.159, 22.488], [10.499, 5.575, 22.972], [4.234, 9.092, 16.142], [5.254, 8.162, 24.075], [3.422, 2.682, 20.521], [9.939, 0.145, 17.648], [7.0, 0.324, 22.972], [3.535, 5.282, 20.811], [6.998, 1.764, 24.5], [7.404, 3.61, 17.478], [0.002, 9.458, 24.438], [1.75, 6.688, 22.683], [5.114, 10.499, 18.765], [8.748, 3.706, 20.422], [1.749, 1.439, 22.679], [8.792, 2.036, 19.07], [8.746, 2.911, 24.076], [3.565, 6.531, 19.011], [1.766, 7.503, 18.879], [3.562, 7.981, 20.557], [6.862, 1.274, 19.193], [1.536, 2.475, 18.49], [1.747, 2.91, 24.072], [7.005, 9.458, 24.448], [6.933, 2.75, 20.639], [3.726, 1.352, 16.966], [3.502, 7.018, 24.495], [6.822, 1.212, 17.06], [3.572, 0.015, 20.818], [5.202, 3.889, 20.48], [1.804, 9.005, 20.369], [3.948, 2.835, 14.874], [10.499, 1.763, 24.496], [3.5, 5.575, 22.97], [8.751, 6.689, 22.684], [3.449, 1.236, 19.043], [1.775, 3.872, 20.405], [8.749, 1.441, 22.683], [10.434, 6.537, 19.098], [7.008, 7.968, 20.654], [3.504, 9.46, 24.446], [0.003, 7.016, 24.499], [0.088, 2.767, 20.554], [8.666, 9.097, 20.321], [5.257, 9.409, 22.49], [5.25, 1.437, 22.686], [5.318, 5.106, 18.83], [8.753, 8.162, 24.073], [6.999, 5.574, 22.973], [6.901, 5.258, 20.861], [0.249, 5.352, 20.76], [3.499, 0.325, 22.969], [6.99, 4.206, 24.449], [1.756, 9.41, 22.485], [10.486, 8.075, 20.576], [5.246, 2.912, 24.074], [6.906, 0.057, 20.874], [10.301, 0.099, 20.643], [5.264, 9.131, 20.352], [8.741, 4.161, 22.491], [7.004, 7.014, 24.5], [1.747, 4.159, 22.489], [7.116, 6.492, 19.168], [10.492, 4.206, 24.446], [3.495, 4.21, 24.446], [7.859, 10.024, 18.693], [5.464, 7.461, 16.451], [7.688, 3.678, 14.706], [8.122, 10.278, 16.914], [5.079, 3.863, 16.015], [3.934, 6.551, 17.008], [8.798, 7.654, 18.802], [6.719, 9.246, 16.352], [5.707, 3.886, 17.598], [4.746, 3.963, 13.453], [5.666, 6.569, 14.812], [7.091, 5.561, 12.649], [8.3, 2.627, 16.116], [0.074, 1.148, 19.015], [8.649, 0.89, 15.553], [4.98, 1.095, 14.733], [5.129, 0.17, 16.34], [2.232, 3.698, 15.6], [10.092, 3.071, 16.622], [6.288, 4.934, 14.018], [0.341, 5.657, 17.176], [2.238, 4.825, 18.641], [5.194, 2.601, 18.765], [1.18, 4.042, 17.077], [5.331, 7.735, 18.776], [8.8, 5.159, 19.101], [6.538, 10.161, 11.386]]}, "structure_after_r2SCAN": {"cell_angstrom": [10.5, 10.5, 30.0], "elements": "O Si O O Si O O O Si O O O Si Si O O Si O O Si Si Si O O O O O O O Si Si O O Si O Si Si O Si O O O O O O O Si O O Si O Si O Si O Si O O O Si O O O Si O O Si Si O O O O O O Hf O O Hf O Hf O Hf O O Hf O O O O O O Hf O O Hf Hf O O Hf O Hf O O O O O O Hf Hf Hf O Hf O Hf Hf O Hf O O O O Hf O O O Hf Hf O O Hf O O O Hf O O Hf O O O Hf O O O Nb O Al O O O O Al O O O Nb Nb O O Nb O O Nb O O O Nb O O O", "tags": "11101001111001111000000001101101110011010000100011111010011010010000101122212222121121212211212111112211211111222112112211221221122212111222122111111111111111111111111111", "positions_angstrom": [[0.405, 8.412, 12.657], [9.702, 9.44, 12.274], [5.985, 6.199, 9.34], [5.727, 4.44, 7.588], [4.103, 8.187, 11.934], [9.86, 3.636, 6.188], [4.069, 10.345, 7.926], [7.525, 7.866, 10.696], [0.683, 1.542, 12.092], [6.863, 3.878, 9.944], [5.601, 8.084, 12.612], [3.89, 1.062, 5.584], [5.192, 7.603, 6.372], [6.164, 1.182, 11.126], [0.955, 4.651, 10.222], [3.237, 5.723, 9.367], [1.636, 5.961, 9.499], [2.062, 2.992, 5.936], [9.553, 6.292, 6.346], [6.739, 4.906, 8.745], [4.602, 10.347, 6.381], [10.162, 10.208, 6.814], [0.714, 2.523, 8.124], [4.682, 3.587, 5.5], [3.867, 2.398, 7.842], [8.273, 8.968, 12.932], [0.808, 10.357, 18.917], [0.279, 1.008, 6.016], [8.961, 2.349, 9.478], [8.496, 8.642, 9.642], [3.622, 2.554, 6.223], [1.318, 7.214, 10.492], [2.214, 1.287, 12.623], [6.959, 8.718, 11.968], [6.201, 0.14, 6.549], [4.479, 6.776, 9.216], [1.308, 7.182, 12.117], [0.635, 1.375, 10.506], [4.22, 1.172, 8.868], [3.208, 1.006, 10.131], [7.399, 4.626, 5.612], [4.439, 8.884, 5.674], [8.222, 4.952, 8.059], [5.248, 6.187, 5.577], [5.689, 1.344, 9.563], [1.017, 6.368, 8.053], [5.783, 4.693, 5.995], [9.318, 7.638, 8.681], [0.584, 5.767, 12.542], [0.159, 4.474, 11.645], [3.575, 9.7, 12.064], [3.481, 0.757, 11.72], [10.182, 0.441, 12.745], [8.778, 4.847, 6.512], [4.868, 1.521, 12.054], [7.301, 9.563, 7.051], [8.658, 9.953, 6.273], [0.463, 3.098, 12.477], [2.882, 7.287, 12.572], [10.303, 7.266, 7.437], [7.441, 2.075, 11.569], [10.142, 0.188, 8.368], [4.367, 7.405, 7.742], [8.135, 3.178, 10.604], [7.586, 9.566, 8.654], [0.325, 8.695, 6.783], [10.347, 1.604, 9.135], [0.586, 2.57, 6.508], [9.071, 4.294, 11.32], [6.732, 8.081, 6.649], [9.484, 9.471, 10.654], [4.291, 7.891, 10.36], [7.751, 9.258, 22.416], [4.251, 6.535, 22.615], [0.752, 8.009, 24.001], [5.867, 6.239, 17.085], [2.493, 1.614, 24.425], [9.498, 0.173, 22.895], [4.244, 4.006, 22.418], [9.498, 5.422, 22.902], [3.29, 8.85, 16.035], [4.254, 8.008, 24.005], [2.405, 2.537, 20.41], [8.955, 0.021, 17.553], [5.999, 0.171, 22.902], [2.534, 5.132, 20.732], [5.997, 1.611, 24.43], [6.394, 3.413, 17.374], [-0.999, 9.304, 24.368], [0.749, 6.535, 22.613], [4.109, 10.33, 18.638], [7.754, 3.559, 20.36], [0.748, 1.285, 22.609], [7.797, 1.899, 19.016], [7.745, 2.758, 24.006], [2.554, 6.384, 18.943], [0.775, 7.396, 18.794], [2.555, 7.834, 20.493], [5.886, 1.129, 19.119], [0.504, 2.34, 18.393], [0.746, 2.757, 24.002], [6.004, 9.305, 24.378], [5.931, 2.602, 20.569], [2.695, 1.172, 16.843], [2.501, 6.865, 24.425], [5.876, 1.018, 16.99], [2.592, -0.126, 20.724], [4.196, 3.725, 20.407], [0.804, 8.865, 20.294], [2.842, 2.483, 14.985], [9.498, 1.61, 24.426], [2.499, 5.422, 22.9], [7.75, 6.535, 22.614], [2.45, 1.09, 18.94], [0.758, 3.729, 20.34], [7.748, 1.288, 22.613], [9.453, 6.375, 19.028], [6.017, 7.819, 20.598], [2.503, 9.307, 24.376], [-0.998, 6.862, 24.429], [-0.907, 2.602, 20.494], [7.676, 8.931, 20.256], [4.256, 9.256, 22.42], [4.249, 1.284, 22.616], [4.316, 4.933, 18.764], [7.752, 8.009, 24.003], [5.998, 5.42, 22.903], [5.902, 5.106, 20.786], [-0.785, 5.193, 20.711], [2.498, 0.171, 22.899], [5.989, 4.053, 24.379], [0.755, 9.256, 22.415], [9.498, 7.914, 20.51], [4.245, 2.759, 24.004], [5.889, -0.085, 20.793], [9.315, -0.06, 20.566], [4.266, 8.973, 20.276], [7.74, 4.008, 22.421], [6.003, 6.861, 24.43], [0.746, 4.006, 22.419], [6.111, 6.343, 19.109], [9.491, 4.053, 24.376], [2.494, 4.056, 24.376], [6.89, 9.869, 18.633], [4.497, 7.2, 16.288], [6.541, 3.39, 14.528], [7.169, 10.102, 16.84], [4.02, 3.624, 15.975], [2.98, 6.345, 16.936], [7.806, 7.484, 18.747], [5.766, 9.033, 16.304], [4.716, 3.733, 17.519], [3.497, 3.611, 13.476], [4.682, 6.298, 14.662], [5.633, 5.066, 12.314], [7.213, 2.421, 15.969], [-0.928, 1.01, 18.938], [7.638, 0.685, 15.438], [4.099, 0.851, 14.75], [4.183, -0.09, 16.328], [1.164, 3.498, 15.594], [8.997, 2.934, 16.51], [5.071, 4.566, 13.847], [-0.708, 5.556, 17.062], [1.103, 4.74, 18.604], [4.204, 2.429, 18.685], [0.056, 3.905, 16.996], [4.335, 7.561, 18.745], [7.81, 4.986, 19.02], [6.543, 10.151, 11.368]]}, "run_times": ["melt and quench of 2 cells with the learned potential PET-MAD, 64 runs (170 atoms): 2,141 to 6,332 s each on 4 vCPUs (AMD EPYC, Intel Xeon).", "r²SCAN relaxation, 128 runs (170 atoms): 119 to 1,205 s each on 16 vCPUs (AMD EPYC, Intel Xeon).", "HSE06 single point, 4 runs (170 atoms): 407 to 812 s each on 16 vCPUs (AMD EPYC)."]}